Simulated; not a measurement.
{"formula": "HgGa4As4S", "space_group": "R3m", "property": "orbital make-up of the electronic states", "method": {"name": "r²SCAN, with Löwdin's projections of the states", "program": "our DFT code", "known_error": "In our tests on 61 crystals, our DFT code and VASP agreed within 0.05 eV on a centre and 1 point on a share nine times in ten, but another choice of orbitals often changes a share by 10 to 60% of itself, and typically moves a centre by 0.1 eV, or by 0.3 for an early metal's d and 0.7 for a metal's p."}, "notes": ["Our DFT code projects the states on free atoms' orbitals, made orthogonal by Löwdin's method, and our own script averages over energy, so counts and shares are approximate.", "A shell's centre is the mean energy of the middle 80% of its filled states, over all its element's atoms, and its marks are the means around their 10% and 90% points. Its count includes its share of the bonds, so a formally empty shell has one too.", "Energies are from the valence-band top, and states are counted down to −17 eV. A shell may have gaps between its marks, so its centre is a mean and needn't be a level. Weight in a distant band can pull a mark far out, and the centre too.", "The shares of the highest filled and the lowest empty state are means over any states that are degenerate with them. Those within 0.3 eV can differ, since a flatter band nearby can outweigh that state.", "The rest of the states lies in shells that aren't named, such as most elements' outer s, or in no orbital, as between the atoms. Most metals' empty p shells aren't projected on, so their neighbours' counts and shares take in part of that weight.", "These states are calculated without spin–orbit coupling, which would split Hg 5d."], "caution": "The crystal's structure or ground state is in some doubt; see the notes after the results.", "structure": {"cell": {"a": 4.024, "c": 49.834}, "sites": [["Hg", "3a", 0, 0, 0], ["Ga", "3a", 0, 0, 0.1982], ["Ga", "3a", 0, 0, 0.4004], ["Ga", "3a", 0, 0, 0.5968], ["Ga", "3a", 0, 0, 0.7993], ["As", "3a", 0, 0, 0.0511], ["As", "3a", 0, 0, 0.2475], ["As", "3a", 0, 0, 0.4497], ["As", "3a", 0, 0, 0.8486], ["S", "3a", 0, 0, 0.6426]], "relaxed_in": "r²SCAN", "starting_structure": "a calculated one, made by putting other elements into a structure from the Materials Project or the Crystallography Open Database and relaxing it with the learned potential PET-OMat"}, "values": {"filled_shells": {"Hg 5d": {"electrons_per_atom": 9.9, "centre_eV": -6.86, "lower_mark_eV": -7.3, "upper_mark_eV": -5.4}, "Ga 4s": {"electrons_per_atom": 1.1, "centre_eV": -7.0, "lower_mark_eV": -12.0, "upper_mark_eV": -3.6}, "Ga 4p": {"electrons_per_atom": 1.8, "centre_eV": null, "lower_mark_eV": null, "upper_mark_eV": -1.4}, "As 4s": {"electrons_per_atom": 1.5, "centre_eV": -10.96, "lower_mark_eV": -12.6, "upper_mark_eV": -6.6}, "As 4p": {"electrons_per_atom": 3.7, "centre_eV": -2.96, "lower_mark_eV": -6.5, "upper_mark_eV": -1.0}, "S 3p": {"electrons_per_atom": 4.9, "centre_eV": -3.1, "lower_mark_eV": -6.8, "upper_mark_eV": -1.1}}, "shares_within_0.3_eV_of_the_valence_band_top_percent": {"As 4p": 73, "Ga 4p": 12, "S 3p": 11, "Hg 5d": 2, "the rest": 2}, "shares_within_0.3_eV_of_the_conduction_band_bottom_percent": {"Ga 4s": 33, "As 4s": 24, "As 4p": 13, "Ga 4p": 3, "S 3p": 2, "Hg 5d": 1, "the rest": 24}, "shares_of_the_highest_filled_state_percent": {"As 4p": 77, "Ga 4p": 10, "S 3p": 10, "Hg 5d": 1, "the rest": 2}, "shares_of_the_lowest_empty_state_percent": {"Ga 4s": 40, "As 4s": 29, "As 4p": 5, "Hg 5d": 1, "the rest": 25}}, "ground_state": {"method": "r²SCAN", "program": "our DFT code", "energy_above_hull_meV_per_atom": 13, "magnetic_order": "none"}, "notes_on_the_results": {"notes": ["Part of Ga 4p lies far down, among the s bands, which pull its lower mark down to −11.5 eV, and can pull its centre too, which comes out at −4.63 eV, so neither is given as a value.", "The remaining notes are on the crystal's structure and ground state.", "Without spin–orbit coupling, a narrow gap in r²SCAN of a compound of Sb, Te, Hg or Tl can be too wide as well as too narrow."]}, "run_times": {"this_property": ["Our DFT code, r²SCAN single point with density of states (10 atoms, 9×9×9 k-mesh, 16×16×16 k-mesh for the density of states): 76 s on 16 vCPUs (AMD EPYC)."]}}